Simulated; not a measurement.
{"formula": "KHTeOF4", "space_group": "P2_1", "property": "Pockels effect", "method": {"name": "r²SCAN perturbation theory for χ⁽²⁾, the Raman tensors, the Born charges and the vibrations at Γ, in a clamped cell at 0 K and at low optical frequency", "program": "The DFT code, with our own scripts for combining those by Veithen, Gonze and Ghosez's formula", "known_error": "In our tests on ten bulk crystals with gaps over 1.5 eV in r²SCAN, a main entry was typically 16% from the measured one and 0.6 to 1.3 times it, but three or four times off against films of AlN and GaN, and other entries were rougher."}, "notes": ["r is in Voigt's notation, with x along a, y along b and z normal to both. Symmetry gives the entries that aren't listed, and all change sign in the inverted crystal.", "Each largest value is over all polarisations of the light and directions of the field. The field's sense, which isn't given, is the one that makes r positive, and its parts' signs follow that.", "A field E changes the refractive index n by −n³rE/2.", "The groups that contain hydrogen are held in one orientation here. In a real crystal such groups often turn or are disordered, which can average their share of the effect away.", "The electrons' and the ions' parts are given for the six largest entries only.", "The values leave out spin–orbit coupling.", "The remaining notes are on the crystal's structure and ground state.", "The gap of a halide in r²SCAN is typically 25 to 35% too narrow, by our tests."], "caution": "The crystal's structure or ground state is in some doubt; see the notes after the results.", "values": {"largest_r_pm_per_V": 1.71, "largest_n3r_pm_per_V": 5.61, "largest_n3r_over_the_permittivity_along_the_field_pm_per_V": 0.79, "of_the_largest_r": {"light_polarised": "at θ = 14° from z and φ = 0° from x", "field": "along b", "electrons_part_pm_per_V": 0.08, "ions_part_pm_per_V": 1.62, "clamped_permittivity_along_the_field": 7.07, "vibrations_that_give_most": [{"frequency_cm-1": 81, "part_pm_per_V": 1.39, "kinetic_energy": "44% on K, 43% on F and 11% on O"}, {"frequency_cm-1": 397, "part_pm_per_V": 0.5, "kinetic_energy": "80% on F and 17% on Te"}]}, "r_pm_per_V": {"r32": 1.66, "r12": 1.03, "r43": 0.53, "r61": -0.48, "r22": 0.47, "r41": 0.17, "r52": 0.17, "r63": -0.14}, "electrons_parts_pm_per_V": {"r32": 0.15, "r12": -0.01, "r43": 0.14, "r61": -0.02, "r22": -0.04, "r41": -0.13}, "ions_parts_pm_per_V": {"r32": 1.51, "r12": 1.04, "r43": 0.38, "r61": -0.46, "r22": 0.51, "r41": 0.3}, "refractive_indices_for_light_polarised": {"at θ = 25° from z and φ = 180° from x": 1.46, "along b": 1.511, "at θ = 65° from z and φ = 0° from x": 1.522}}, "structure": {"cell": {"a": 4.965, "b": 6.824, "c": 7.575, "beta": 105.94}, "sites": [["K", "2a", 0.1686, 0, 0.2911], ["H", "2a", 0.25, 0.4582, 0.3713], ["Te", "2a", 0.4436, 0.9358, 0.8294], ["O", "2a", 0.4304, 0.393, 0.3844], ["F", "2a", 0.0866, 0.0158, 0.6321], ["F", "2a", 0.1722, 0.3418, 0.0387], ["F", "2a", 0.3389, 0.6509, 0.7809], ["F", "2a", 0.4009, 0.7038, 0.179]], "relaxed_in": "r²SCAN", "starting_structure": "a calculated one from the Materials Project"}, "ground_state": {"method": "r²SCAN", "program": "dft", "energy_above_hull_meV_per_atom": 0, "magnetic_order": "none"}, "notes_on_the_results": {"notes": ["The electrons' response keeps r²SCAN's own gap, which is about 5.8 eV on its k-mesh, though a mesh can miss the band edges. The cell is clamped, as above its acoustic resonances, so the part that a piezoelectric strain adds is left out.", "An assumed error of 0.06 eV/Å² in the force constants could change the largest r by about 0.22 pm/V.", "The product n³r is largest for about the same light and field as r.", "The ratio of n³r to the clamped permittivity along the field is largest for about the same light and field as r.", "The remaining notes are on the crystal's structure and ground state.", "The crystal's relaxation moved far from the starting structure."]}, "run_times": {"this_property": ["r²SCAN DFPT Raman tensors and χ⁽²⁾ with their ground state (16 atoms, 24 k-points, 36-point k-mesh for the density and further k-points of its own for the field's response): 44 s on 16 vCPUs (AMD EPYC).", "r²SCAN DFPT Γ-point phonons, permittivity and Born charges with their ground state (16 atoms, 40 k-points, further k-points of its own for the field's response): 39 s on 16 vCPUs (AMD EPYC).", "Together these used 22 vCPU-minutes."]}}